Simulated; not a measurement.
{"formula": "EuMo2Ge2N", "space_group": "P4/mmm", "property": "optical response and colour of a metal", "method": {"name": "r²SCAN", "program": "dft", "known_error": "In our tests on 21 metals, its reflectance near 633 nm missed the measured one by 4 percentage points in the median, but by 19 to 28 in copper, TiN and AuAl₂, and in an earlier test by 38 in VN."}, "notes": ["The spectrum is that of independent particles, without local fields or spin–orbit coupling. The free electrons' damping isn't calculated, but taken as 0.1 eV. The transitions between bands are smeared by 0.1 eV, and their lifetimes, which would smooth peaks and dips, are left out.", "A reflectance is a flat surface's at normal incidence, and the colour is that of its mirror reflection in daylight. They and ε are means over polarisations. The film is free-standing and has that mean ε, and the sunlight is AM1.5G. The sphere is far smaller than the wavelength, and a value for a range is a mean over photon energy. The dip is the lowest clear local minimum from 390 to 750 nm, and its place is only rough.", "These are the figures of the magnetic order that is given, and can change much with that order. The plasma energy and colour can be far off if the moments are false. r²SCAN misplaces the f levels of Eu, so the transitions from or to them are unreliable.", "The lowest plasmon is taken as the first energy at which ε₁ rises through zero with an ε₂ under 2, or under 5 if that zero is sharp. The strongest peak of energy loss can lie far higher. Over 8 eV ε₁ often grazes zero, so the plasmon can be many eV wide, and another zero could have counted. Its energy hasn't been tested against measurement.", "The remaining notes are on the crystal's structure and ground state.", "r²SCAN puts Eu's filled 4f levels too high, which narrows the gap of a compound of divalent Eu or closes it, and its volume can be 5% too small. It also binds trivalent Eu too weakly, by about 0.6 eV for each Eu atom beyond its usual error, in our test against measurement.", "r²SCAN can choose the wrong magnetic order in a metal."], "structure": {"cell": {"a": 4.165, "c": 5.695}, "sites": [["Eu", "1a", 0, 0, 0], ["Mo", "2e", 0, 0.5, 0.5], ["Ge", "2h", 0.5, 0.5, 0.2143], ["N", "1b", 0, 0, 0.5]], "relaxed_in": "r²SCAN", "starting_structure": "a calculated one, made by putting other elements into a structure from the Materials Project or the Crystallography Open Database and relaxing it with the learned potential PET-OMat"}, "values": {"unscreened_plasma_energy_of_free_electrons_eV": 3.6, "least_unscreened_plasma_energy_over_polarisations_eV": 2.79, "polarisation_of_plasmon_and_onset": "across c", "lowest_plasmon_eV": 18.1, "interband_onset_eV": null, "reflectance_percent": {"450 nm": 49, "550 nm": 55, "633 nm": 51, "650 nm": 51}, "permittivity_at_633_nm": {"ε1": 8.3, "ε2": 22}, "dip_in_reflectance": {"wavelength_nm": 420, "reflectance_percent": 47}, "interband_ε2": {"0.5 eV": 47, "0.75 eV": 31, "1 eV": 26, "1.25 eV": 21, "1.5 eV": 18, "2 eV": 22, "3 eV": 16, "5 eV": 8.0}, "colour_CIELAB": {"L*": 78, "a*": -4, "b*": 4, "C*": 6}, "sunlight_absorbed_by_an_opaque_piece_percent": 46, "daylight_through_a_10_nm_film_percent": 19, "width_of_hyperbolic_range_eV": 0.0, "absorption_of_a_small_sphere_in_water_um2_per_um3": {"400 to 700 nm": 12, "700 to 1350 nm": 5.6}, "mean_interband_ε2_from_800_to_2500_nm": 27}, "ground_state": {"method": "r²SCAN", "program": "dft", "energy_above_hull_meV_per_atom": 4, "magnetic_order": "ferromagnetic"}, "notes_on_the_results": {"notes": ["The free electrons' plasma energy is 3.60 eV (3.9 across c and 2.8 along c). The plasmon is given for light polarised across c, where the crystal conducts best. That polarisation's ε₁ first rises through zero at 1.12 eV, but with an ε₂ of 24 that is too damped to count as a plasmon. The lowest zero that is sharp, or has little loss, is the plasmon at 18.10 eV.", "Up to 8 eV, the mean ε₂ of the transitions between bands has a local peak of 25 at 2.2 eV. For light polarised across c, the ε₂ of the transitions between bands is already over 1 at 0.3 eV, the lowest energy that is looked at, so no onset is given. A clear window, in which it stays under 1 just above the plasmon, is looked for only where the plasmon lies under 5 eV.", "At 633 nm, depending on the polarisation, it reflects 50% across c and 52% along c, a contrast of 2 points.", "The absorption of a small sphere of it in water has no strong, clear peak between 0.5 and 5 eV, but rises to 60 μm² per μm³ by 5 eV. The sphere's plasmon needs ε₁ near −3.5 and a small ε₂.", "From 3.10 eV to 4.38 eV, ε₁ is negative for one polarisation and positive for another, and that is the widest of several such stretches. But to count as hyperbolic it has to be larger in size than ε₂ in both, and no such range is 0.05 eV wide. Within that stretch it comes nearest at 3.43 eV, where ε is −3.1 + 15i across c and 3.3 + 16i along c."]}, "run_times": {"this_property": ["r²SCAN single point with independent-particle optics (6 atoms, 864 k-points, 97 bands, k·p interpolation between the k-points, spin-polarised): 84 s on 4 vCPUs (AMD EPYC)."]}}